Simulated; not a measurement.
{"material": "amorphous Si₈₇Zr₁₃ oxide", "family": "silicate glasses and oxynitrides", "design": {"base": "Si", "second": "Zr", "second_percent": 13, "third": null, "third_percent": 0, "fourth": null, "fourth_percent": 0, "nitrogen": 0}, "nominal_atomic_percent": {"O": 66.67, "Si": 29.0, "Zr": 4.33}, "method": "One cell of this glass, which learned potentials quenched from the melt and DFT then relaxed. One cell's values scatter about the glass's. Springs kept the hot anions from pairing. So fast a quench leaves more disorder than a real glass has, and the composition may really crystallise or unmix. VASP then calculated the cells in r²SCAN+rVV10 at one k-point, without spin. A cell counts as relaxed if no force is over 0.15 eV/Å. A learned potential proposes how the ions follow a strain or a field, and directions in which it slides are pinned. That can leave one cell's modulus a fifth too high. The moduli are Voigt's averages, an upper bound. Neighbours are counted within 1.32 times the cation's usual distance to its three nearest anions, and their means are over the cations. The mean bond length averages each kind of bond's median. The formation energy is from the elements' crystals and molecules, whose runs had their own cutoff and k-meshes, with no correction. The electrons' responses are plain r²SCAN's. The spectrum is of independent electrons on a finer mesh, with the empty bands raised by HSE06's shift. Tauc's line is fitted where α is 30,000 to 100,000 per cm, and no gap is given where it ends well below the cells' lowest transitions. The index is at 633 nm, from ε∞ in a finite field, with that spectrum's dispersion.", "check_against_measurements": {"summary": "Against measurements on dense films and bulk glasses of oxides and oxynitrides, this method's mean error, and its root-mean-square error in a change, were: density 1% low and 5% (45 cases); Young's modulus 18% low and 21% (29 cases); index 1% high and 3% (34 cases); dielectric constant κ 3% low and 37% (76 cases); Tauc gap 13% low and 23% (31 cases, and 1 with no value). Over amorphous materials of all sorts, they were 1% high and 2% for 50 bond lengths, and 1% high and 13% for 53 coordination numbers. No formation energy or thermal conductivity was compared.", "properties": {"density": {"bar": "met", "least_change_taken_as_resolved": "12%"}, "Young's modulus": {"bar": "missed, with an error in a change of 21% (23% among films), against a bar of 11% and 64% for predicting no change", "least_change_taken_as_resolved": "26%"}, "refractive index": {"bar": "missed, with an error in a change of 4.1% among films, against a bar of 3.5% and 19% for predicting no change", "least_change_taken_as_resolved": "7%"}, "dielectric constant κ": {"bar": "missed, with an error in a change of 37% (45% among films), against a bar of 15% and 90% for predicting no change", "least_change_taken_as_resolved": "57%"}, "Tauc gap": {"bar": "missed, with an error in a change of 23%, against a bar of 9% and 39% for predicting no change", "least_change_taken_as_resolved": "26%"}, "mean bond length": {"bar": "missed, with an error in a change of 2.7% among films, against a bar of 2% and 22% for predicting no change", "least_change_taken_as_resolved": "4%"}, "mean coordination number": {"bar": "missed, with an error in a change of 13% (15% among films), against a bar of 10% and 69% for predicting no change", "least_change_taken_as_resolved": "17%"}}}, "atoms_in_the_cell": {"O": 66, "Si": 29, "Zr": 4}, "density_g_per_cm3": 2.534, "youngs_modulus_gpa": 69.456, "mean_coordination": 4.152, "mean_bond_length_angstrom": 1.683, "formation_energy_ev_per_atom": -3.028, "static_dielectric_constant": 4.573, "refractive_index": 1.535, "tauc_gap_ev": 6.503, "bulk_modulus_gpa": 38.429, "shear_modulus_gpa": 28.969, "electronic_dielectric_constant": 2.323, "hse06_gap_between_levels_at_gamma_ev": 5.956, "failures": [], "structure_from_the_learned_potential": {"cubic_cell_side_angstrom": 11.362, "positions_angstrom": {"O": [[6.105, 9.496, 4.565], [9.61, 9.81, 0.939], [0.58, 10.19, 10.952], [2.968, 9.074, 10.543], [1.442, 8.551, 3.463], [5.61, 1.727, 0.849], [1.341, 3.75, 4.515], [1.073, 5.1, 11.169], [8.708, 2.363, 4.053], [8.701, 8.832, 4.778], [5.22, 8.025, 0.074], [0.064, 10.941, 6.896], [7.363, 0.094, 9.138], [7.593, 8.93, 2.452], [4.706, 10.659, 0.318], [6.481, 4.141, 1.5], [8.351, 2.323, 9.929], [0.702, 7.663, 10.901], [1.71, 2.152, 2.214], [5.083, 5.357, 4.735], [2.273, 7.91, 5.891], [11.328, 8.664, 5.679], [1.205, 8.988, 8.685], [3.367, 8.949, 1.764], [7.598, 4.551, 5.16], [1.288, 6.138, 8.845], [0.967, 4.781, 6.699], [7.863, 5.205, 8.909], [1.66, 10.933, 2.523], [11.06, 1.087, 3.64], [3.0, 4.005, 8.357], [0.453, 3.688, 8.878], [3.958, 3.872, 0.788], [9.284, 0.208, 5.36], [10.168, 6.128, 9.981], [8.221, 9.61, 7.521], [9.712, 0.109, 10.341], [0.135, 2.218, 6.446], [5.436, 11.32, 2.8], [3.093, 10.884, 7.056], [8.733, 11.342, 2.878], [3.535, 10.049, 4.133], [0.586, 6.303, 4.32], [2.607, 5.108, 2.911], [5.598, 10.501, 7.6], [1.944, 2.447, 10.818], [0.595, 1.169, 8.904], [11.094, 0.65, 1.141], [5.566, 4.07, 8.011], [8.696, 4.557, 0.03], [6.599, 8.932, 9.441], [7.669, 6.962, 10.845], [8.74, 4.688, 2.879], [6.978, 7.007, 4.258], [4.527, 1.633, 7.843], [10.759, 2.719, 10.894], [7.21, 10.97, 0.846], [9.547, 1.1, 7.923], [5.629, 6.465, 9.282], [0.227, 4.519, 2.198], [6.532, 6.213, 6.808], [8.676, 2.562, 1.248], [10.214, 4.182, 5.176], [4.997, 0.402, 5.431], [4.801, 2.883, 3.08], [3.798, 3.255, 6.047]], "Si": [[1.381, 8.978, 10.278], [8.846, 3.94, 4.352], [5.157, 3.137, 1.517], [9.469, 0.93, 3.944], [0.745, 0.905, 2.388], [8.618, 5.816, 10.206], [7.321, 8.563, 4.018], [0.445, 6.215, 10.252], [1.528, 4.677, 8.201], [4.546, 0.223, 7.001], [4.081, 9.169, 0.336], [9.225, 2.901, 11.127], [8.74, 0.863, 9.306], [5.732, 0.165, 1.216], [6.368, 5.456, 8.233], [11.128, 1.053, 7.512], [2.505, 9.638, 2.946], [6.541, 5.796, 5.23], [10.604, 10.84, 0.165], [4.225, 3.226, 7.588], [6.251, 7.605, 10.266], [0.281, 3.67, 5.758], [5.037, 10.672, 4.228], [0.681, 2.459, 9.893], [6.94, 10.089, 8.378], [1.051, 5.022, 3.428], [1.062, 7.761, 4.823], [8.298, 10.235, 1.794], [8.055, 4.034, 1.602]], "Zr": [[1.944, 3.778, 1.006], [9.624, 9.834, 6.145], [1.669, 9.547, 6.92], [3.758, 4.025, 4.253]]}}, "structure_relaxed_by_dft": {"cubic_cell_side_angstrom": 11.357, "positions_angstrom": {"O": [[6.111, 9.498, 4.553], [9.618, 9.808, 0.944], [0.589, 10.199, 10.944], [2.971, 9.069, 10.521], [1.444, 8.535, 3.468], [5.613, 1.735, 0.844], [1.317, 3.737, 4.503], [1.071, 5.101, 11.165], [8.682, 2.36, 4.051], [8.704, 8.822, 4.766], [5.212, 8.016, 0.09], [0.072, 10.927, 6.879], [7.36, 0.095, 9.139], [7.59, 8.919, 2.44], [4.705, 10.657, 0.309], [6.496, 4.141, 1.493], [8.357, 2.335, 9.92], [0.709, 7.668, 10.896], [1.727, 2.153, 2.226], [5.053, 5.356, 4.762], [2.268, 7.881, 5.893], [11.323, 8.653, 5.672], [1.185, 8.988, 8.67], [3.346, 8.958, 1.753], [7.571, 4.548, 5.153], [1.292, 6.139, 8.839], [0.968, 4.774, 6.695], [7.862, 5.201, 8.911], [1.642, 10.928, 2.555], [11.042, 1.108, 3.642], [3.006, 4.005, 8.36], [0.462, 3.686, 8.877], [3.963, 3.882, 0.795], [9.279, 0.204, 5.37], [10.167, 6.131, 9.967], [8.216, 9.598, 7.527], [9.712, 0.118, 10.338], [0.146, 2.207, 6.442], [5.426, 11.319, 2.79], [3.089, 10.892, 7.047], [8.722, 11.328, 2.887], [3.538, 10.038, 4.133], [0.567, 6.285, 4.315], [2.592, 5.101, 2.908], [5.594, 10.491, 7.591], [1.957, 2.436, 10.817], [0.606, 1.163, 8.897], [11.097, 0.662, 1.143], [5.568, 4.076, 7.984], [8.707, 4.564, 0.036], [6.584, 8.929, 9.448], [7.667, 6.963, 10.847], [8.752, 4.69, 2.884], [6.959, 7.002, 4.251], [4.539, 1.636, 7.837], [10.767, 2.72, 10.889], [7.213, 10.974, 0.841], [9.549, 1.095, 7.919], [5.625, 6.455, 9.289], [0.215, 4.493, 2.183], [6.541, 6.229, 6.81], [8.683, 2.559, 1.25], [10.193, 4.171, 5.191], [5.0, 0.408, 5.424], [4.824, 2.891, 3.088], [3.764, 3.239, 6.043]], "Si": [[1.382, 8.984, 10.264], [8.827, 3.937, 4.358], [5.168, 3.145, 1.518], [9.452, 0.929, 3.951], [0.743, 0.914, 2.4], [8.618, 5.82, 10.205], [7.319, 8.554, 4.007], [0.449, 6.221, 10.247], [1.536, 4.676, 8.196], [4.551, 0.228, 6.995], [4.076, 9.168, 0.33], [9.233, 2.902, 11.123], [8.735, 0.868, 9.303], [5.73, 0.171, 1.205], [6.369, 5.46, 8.229], [11.129, 1.042, 7.507], [2.498, 9.632, 2.952], [6.521, 5.799, 5.234], [10.606, 10.844, 0.168], [4.225, 3.226, 7.579], [6.244, 7.6, 10.273], [0.273, 3.662, 5.758], [5.04, 10.671, 4.221], [0.693, 2.451, 9.888], [6.931, 10.083, 8.384], [1.031, 5.008, 3.417], [1.054, 7.739, 4.821], [8.296, 10.23, 1.79], [8.069, 4.036, 1.604]], "Zr": [[1.951, 3.773, 1.003], [9.618, 9.815, 6.147], [1.681, 9.538, 6.904], [3.743, 4.012, 4.25]]}}, "run_times": ["melt and quench on the learned potential PET-MAD-S 1.6 (with VASP's single points, to correct its pressure), 6 runs (99 to 102 atoms): 4,664 to 5,002 s each on 4 vCPUs (AMD EPYC).", "r²SCAN+rVV10 relaxation in VASP, 6 runs (99 to 102 atoms): 173 to 845 s each on 16 vCPUs (AMD EPYC).", "r²SCAN response to a field in VASP, 4 runs (99 to 102 atoms): 1,147 to 3,288 s each on 16 vCPUs (AMD EPYC, Intel Xeon).", "r²SCAN response to a field in VASP (again, by damped steps, as the Born charges had missed their sum rule), 3 runs (99 to 102 atoms): 1,441 to 2,488 s each on 16 vCPUs (AMD EPYC).", "r²SCAN+rVV10 force constants in VASP, 4 runs (99 to 102 atoms): 431 to 773 s each on 16 vCPUs (AMD EPYC, Intel Xeon).", "r²SCAN+rVV10 elastic constants in VASP, 6 runs (99 to 102 atoms): 468 to 1,109 s each on 16 vCPUs (AMD EPYC, Intel Xeon).", "HSE06 levels in VASP, 4 runs (99 to 102 atoms): 103 to 187 s each on 16 vCPUs (AMD EPYC).", "r²SCAN optical spectrum in VASP, 4 runs (99 to 102 atoms): 391 to 796 s each on 16 vCPUs (AMD EPYC, Intel Xeon)."]}